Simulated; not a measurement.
{"formula": "Ca2AlF8", "space_group": "C2/m", "property": "effective masses", "method": {"name": "r²SCAN without spin–orbit coupling or phonons, as the bare bands' conductivity masses, averaged over each edge's carriers at 300 K", "program": "The DFT code and BoltzTraP2 26.3.1", "known_error": "We have no test on magnets or on bands as narrow as its electrons' and holes', whose masses depend strongly on the functional, and whose real carriers often hop as small polarons."}, "notes": ["A carrier's mass is the harmonic mean over directions.", "The distance to the next band is the least at one k-point, among the states within 0.1 eV of the edge.", "A density-of-states mass is that of one band with both spins which would hold as many carriers.", "The moments are held in their order, which a real crystal may have lost at 300 K. Another order, even of nearly the same energy, can halve or double a heavy mass.", "Values are capped at 50 mₑ. A heavier mass is only rough, and the interpolation's noise can make it far too light.", "Coordinates of k are in the reciprocal axes of the conventional cell.", "The remaining notes are on the crystal's structure and ground state.", "Where the moments lie on non-metals, the gap in r²SCAN can be far narrower than a hybrid functional's.", "r²SCAN can choose the wrong magnetic order, or give one to a crystal that really has none."], "caution": "Some of these results are doubtful; see the notes after them.", "values": {"electron_mass_mₑ": 11, "electron_masses_by_direction_mₑ": {"at 22° from [101]": 3.9, "at 20° from [10−1]": "over 50", "along b": "over 50"}, "electron_density_of_states_mass_mₑ": 12, "effective_density_of_conduction_states_at_300_K_per_cm3": 1e+21, "conduction_bottom_at": "near k = (0.18, 0, 0.2)", "distance_to_the_next_conduction_band_of_its_spin_eV": "over 5", "distance_to_the_conduction_bottom_of_the_other_spin_eV": "over 5", "hole_mass_mₑ": 18, "hole_masses_by_direction_mₑ": {"at 3° from c": 14, "along b": 16, "at 3° from the normal to the bc plane": 31}, "hole_density_of_states_mass_mₑ": 18, "effective_density_of_valence_states_at_300_K_per_cm3": 1.9e+21, "valence_top_at": "Γ", "distance_to_the_next_valence_band_of_its_spin_eV": 0.01, "distance_to_the_valence_top_of_the_other_spin_eV": 0.05}, "structure": {"cell": {"a": 9.584, "b": 7.031, "c": 4.5, "beta": 114.14}, "sites": [["Ca", "4i", 0.3396, 0, 0.6265], ["Al", "2a", 0, 0, 0], ["F", "4i", 0.0946, 0, 0.7158], ["F", "4i", 0.4028, 0, 0.1799], ["F", "8j", 0.133, 0.1766, 0.2366]], "relaxed_in": "r²SCAN", "starting_structure": "a calculated one from the Alexandria database"}, "ground_state": {"method": "r²SCAN", "program": "dft", "energy_above_hull_meV_per_atom": 61, "magnetic_order": "ferromagnetic", "kind_of_order_is_decided_in_this_method": false}, "notes_on_the_results": {"notes": ["Electrons, whose edge lies at a point near k = (0.18, 0, 0.2): 3.93 mₑ at 22° from [101], 70 at 20° from [10−1] and 160 along b, with a harmonic mean of 10.9. Their density-of-states mass, that of one band with both spins which would hold as many carriers as all their valleys do, is 11.8 mₑ. At the edge's own wavevector, the next band of its spin lies 8.73 eV higher. Among the states within 0.1 eV of the edge, that vertical distance falls to about 8.03 eV. The other spin's edge lies about 7.99 eV higher.", "HSE06 puts the valence top at zone-boundary point k = (0.5, 0.5, 0), so the holes' masses may differ from these.", "The gap of these bands, 0.54 eV, is well under HSE06's, 1.91, so their edges may be other states than the real ones, or have other shapes.", "The remaining notes are on the crystal's structure and ground state.", "The magnetic order is undecided, since the lowest states are too close to rank with confidence."]}, "run_times": {"this_property": ["r²SCAN single point with band energies, 6 runs (11 atoms, 288 k-points, spin-polarised): from 8 s (bands at 2 k-points) to 26 s (bands at 320 k-points) on 16 vCPUs (AMD EPYC), summing to 1.7 min.", "BoltzTraP2, band interpolation and Boltzmann transport (11 atoms, 9 bands, 497 irreducible k-points): 13 s on 4 vCPUs (AMD EPYC).", "Together these used 28 vCPU-minutes."]}}